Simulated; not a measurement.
{"formula": "ScHfAs2", "space_group": "R-3m", "property": "optical response and colour of a metal", "method": {"name": "r²SCAN", "program": "dft", "known_error": "In our tests on 21 metals, its reflectance near 633 nm missed the measured one by 4 percentage points in the median, but by 19 to 28 in copper, TiN and AuAl₂, and in an earlier test by 38 in VN."}, "notes": ["The spectrum is that of independent particles, without local fields or spin–orbit coupling. The free electrons' damping isn't calculated, but taken as 0.1 eV. The transitions between bands are smeared by 0.1 eV, and their lifetimes, which would smooth peaks and dips, are left out.", "A reflectance is a flat surface's at normal incidence, and the colour is that of its mirror reflection in daylight. They and ε are means over polarisations. The film is free-standing and has that mean ε, and the sunlight is AM1.5G. The sphere is far smaller than the wavelength, and a value for a range is a mean over photon energy. The dip is the lowest clear local minimum from 390 to 750 nm, and its place is only rough.", "The lowest plasmon is taken as the first energy at which ε₁ rises through zero with an ε₂ under 2, or under 5 if that zero is sharp. The strongest peak of energy loss can lie far higher. Over 8 eV ε₁ often grazes zero, so the plasmon can be many eV wide, and another zero could have counted. Its energy hasn't been tested against measurement."], "values": {"unscreened_plasma_energy_of_free_electrons_eV": 5.11, "least_unscreened_plasma_energy_over_polarisations_eV": 4.88, "polarisation_of_plasmon_and_onset": "none, as they are those of the mean ε", "lowest_plasmon_eV": 18.7, "interband_onset_eV": null, "reflectance_percent": {"450 nm": 41, "550 nm": 36, "633 nm": 34, "650 nm": 33}, "permittivity_at_633_nm": {"ε1": 6.5, "ε2": 8.7}, "dip_in_reflectance": {"wavelength_nm": 730, "reflectance_percent": 32}, "interband_ε2": {"0.5 eV": 12, "0.75 eV": 7.9, "1 eV": 6.5, "1.25 eV": 6.4, "1.5 eV": 6.8, "2 eV": 8.6, "3 eV": 11, "5 eV": 11}, "colour_CIELAB": {"L*": 66, "a*": 0, "b*": -5, "C*": 5}, "sunlight_absorbed_by_an_opaque_piece_percent": 53, "daylight_through_a_10_nm_film_percent": 40, "width_of_hyperbolic_range_eV": 0.0, "absorption_of_a_small_sphere_in_water_um2_per_um3": {"400 to 700 nm": 13, "700 to 1350 nm": 13}, "mean_interband_ε2_from_800_to_2500_nm": 7.6}, "structure": {"cell": {"a": 3.831, "c": 18.884}, "sites": [["Sc", "3a", 0, 0, 0], ["Hf", "3b", 0, 0, 0.5], ["As", "6c", 0, 0, 0.2495]], "relaxed_in": "r²SCAN", "starting_structure": "a calculated one from the Alexandria database"}, "ground_state": {"method": "r²SCAN", "program": "dft", "energy_above_hull_meV_per_atom": 11, "magnetic_order": "none"}, "notes_on_the_results": {"notes": ["The free electrons' plasma energy is 5.11 eV (5.2 across c and 4.9 along c). The mean ε₁ first rises through zero at 1.41 eV, but with an ε₂ of 7.5 that is too damped to count as a plasmon. The lowest zero that is sharp, or has little loss, is the plasmon at 18.70 eV.", "Up to 8 eV, the mean ε₂ of the transitions between bands has a local peak of 12 at 2.7 eV. It is already over 1 at 0.3 eV, the lowest energy that is looked at, so no onset is given. A clear window, in which it stays under 1 just above the plasmon, is looked for only where the plasmon lies under 5 eV.", "Between 0.5 and 5 eV, a small sphere of it in water absorbs with its most prominent peak at 1.30 eV, where its cross-section for each volume is 18 μm² per μm³ and ε is −2.6 + 7.5i for the polarisation that absorbs most. By 5 eV that cross-section has risen further, to 41. The sphere's plasmon needs ε₁ near −3.5 and a small ε₂.", "From 7.47 eV to 7.65 eV, ε₁ is negative for one polarisation and positive for another, and that is the widest of several such stretches. But to count as hyperbolic it has to be larger in size than ε₂ in both, and no such range is 0.05 eV wide. Within that stretch it comes nearest at 7.52 eV, where ε is −0.19 + 5.6i across c and 0.23 + 5.9i along c."]}, "run_times": {"this_property": ["r²SCAN single point with independent-particle optics (4 atoms, 864 k-points, 70 bands, k·p interpolation between the k-points): 40 s on 4 vCPUs (AMD EPYC)."]}}